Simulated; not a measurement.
{"formula": "Ba2Ir3O8", "space_group": "C2/m", "property": "refractive index and optical absorption", "method": {"name": "r²SCAN by independent particles, moved to HSE06's gap, without excitons, local fields, phonons or spin–orbit coupling", "program": "dft", "known_error": "In our test on PbTe, whose gap spin–orbit coupling nearly closes, this method falsely made it a solar cell of 28% efficiency."}, "notes": ["Spin–orbit coupling, which is left out, may change the gap and this spectrum.", "The onsets share the error of HSE06's gap. We have no test on such magnets, and in our tests on 44 magnetic insulators of 3d metals HSE06 missed the measured gap by 0.7 eV on average.", "The remaining notes are on the crystal's structure and ground state.", "The ground state's two gaps alone don't show whether spin–orbit coupling has inverted the bands.", "With spin–orbit coupling a gap in r²SCAN is usually too narrow, unless the bands are inverted, so it needn't be nearer the real one than the gap without.", "r²SCAN can choose the wrong magnetic order, or give one to a crystal that really has none."], "caution": "Some of these results are doubtful; see the notes after them.", "values": {"refractive_index_at_long_wavelengths": 2.82, "electronic_permittivity": 7.94, "refractive_index_at_589_nm": 2.16, "refractive_index_at_589_nm_by_polarisation": {"at 14° from b": 2.16, "at 13° from a": 2.06, "at 16° from c": 2.74}, "birefringence_at_long_wavelengths": 1.027, "birefringence_at_589_nm": 0.686, "abbe_number": null, "onset_of_direct_absorption_at_1_per_μm_eV": 1.39, "onset_above_band_gap_eV": 0.0, "onset_of_direct_absorption_at_10_per_μm_eV": 1.48, "direct_absorption_at_589_nm_per_μm": 38, "efficiency_of_an_ideal_solar_cell_0.5_μm_thick_by_direct_absorption_percent": 33.4}, "structure": {"cell": {"a": 11.945, "b": 6.435, "c": 5.459, "beta": 110.43}, "sites": [["Ba", "4i", 0.2837, 0, 0.8267], ["Ir", "2a", 0, 0, 0], ["Ir", "4h", 0, 0.2538, 0.5], ["O", "4i", 0.0864, 0, 0.4049], ["O", "4i", 0.4036, 0, 0.5237], ["O", "8j", 0.0894, 0.2153, 0.8799]], "relaxed_in": "r²SCAN", "starting_structure": "a calculated one from the Alexandria database"}, "ground_state": {"method": "r²SCAN", "program": "dft", "energy_above_hull_meV_per_atom": 42, "magnetic_order": "antiferromagnetic"}, "notes_on_the_results": {"notes": ["Spin–orbit coupling takes much of r²SCAN's gap, so this spectrum, which lacks it, may be far from the real one.", "Every transition is moved up by 1.12 eV, which makes the least direct gap 1.39 eV, as in HSE06. That is also its band gap.", "The transition across r²SCAN's least direct gap is weak: its Kane energy 2|p|²/m is 0.07 eV, as a mean over polarisations. No transition at that point up to 3.0 eV higher has a mean Kane energy of 1 eV. But absorption is strong just above that gap, so the transition across the least direct gap doesn't describe the edge.", "Some polarisation reaches 1 per μm at 1.39 eV, and at 1.50 eV all of them do, a spread of 0.11 eV. The first polarisation lies at 30° from b and the last at 32° from a, 85° apart.", "Up to 8 eV, the mean ε₂, smoothed, has peaks of 10 at 1.6 eV and 3.1 at 4.9 eV.", "Light of 589 nm lies above the direct gap, so the index there is the real part of a complex one, which we haven't tested and which can change fast with the wavelength. The mean index doesn't rise from 656 nm to 486, where it is 2.97 and 1.52, so it has no Abbe number.", "Sunlight (AM1.5G) offers 33.2 mA/cm² above the band gap of 1.39 eV, of which a film 500 nm thick on a mirror, with no reflection at its front, absorbs 33.2. With only the radiative loss of a perfect absorber with that gap, a film's efficiency would be 33.4%. That is as uncertain as the absorption near the edge.", "The shift exceeds the gap that it corrects, so the strength of the absorption near the edge is uncertain. Where that absorption is strong, the index is uncertain too, even at long wavelengths. In a magnet one shift for all transitions is crude, and those within an ion's own shell, which colour many such crystals, are missing. Its magnetic order, with its orbitals, has less symmetry than the given structure, and so adds to any difference between polarisations. Domains, or warmth, would average that part out. If p, d or f levels of Ir form a band edge, spin–orbit coupling mixes them, which can brighten a weak or forbidden transition, though not one that parity forbids, and can shrink the spread between polarisations.", "HSE06 can hold up moments and open a false gap in a compound of a 4d or 5d metal that is really a metal, as many ruthenates and molybdates are.", "The remaining notes are on the crystal's structure and ground state.", "In its magnetic order, a distortion strains the crystal by up to 1.8% and shifts atoms by up to 0.08 Å, which is averaged out in the structure that is given.", "In r²SCAN, a gap as narrow as this crystal's is often half the real one, or less."]}, "run_times": {"this_property": ["HSE06 single point with band energies (26 atoms, 24 k-points, bands at 4 k-points, spin-polarised): 77 s on 16 vCPUs (AMD EPYC).", "r²SCAN single point with independent-particle optics, 2 runs (26 atoms, 240 k-points, spin-polarised): 1.7 min (1 k-point for the optics, 81 empty bands) and 79 min (132 empty bands) on 16 vCPUs (AMD EPYC).", "Together these used 22 vCPU-hours."]}}